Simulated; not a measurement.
{"formula": "BaV13O18", "space_group": "P-1", "property": "band gap", "method": {"name": "HSE06, without phonons or spin–orbit coupling", "program": "dft", "known_error": "In our tests on seven magnetic oxides of Ti or V, HSE06's gap was 0.9 to 2.2 eV wider than the measured one."}, "notes": ["Whether the gap is direct is judged in the zone of the magnetic cell, which is twice as large as the crystal's primitive cell and folds its bands.", "HSE06 can hold up moments and open a false gap in a compound that is really a metal, as many with one d electron or a mixed valence are.", "The remaining notes are on the crystal's structure and ground state.", "r²SCAN+U can choose the wrong magnetic order, or give one to a crystal that really has none."], "structure": {"cell": {"a": 7.195, "b": 7.802, "c": 7.73, "alpha": 110.71, "beta": 108.38, "gamma": 106.69}, "sites": [["Ba", "1a", 0, 0, 0], ["V", "1d", 0.5, 0, 0], ["V", "2i", 0.0841, 0.5104, 0.1934], ["V", "2i", 0.1203, 0.2005, 0.6872], ["V", "2i", 0.2353, 0.5807, 0.6406], ["V", "2i", 0.347, 0.9432, 0.5776], ["V", "2i", 0.3892, 0.6302, 0.0415], ["V", "2i", 0.435, 0.3019, 0.5047], ["O", "2i", 0.0604, 0.6711, 0.4547], ["O", "2i", 0.1002, 0.3652, 0.9314], ["O", "2i", 0.154, 0.0504, 0.4315], ["O", "2i", 0.2078, 0.7372, 0.8922], ["O", "2i", 0.278, 0.439, 0.3854], ["O", "2i", 0.3266, 0.1059, 0.8401], ["O", "2i", 0.3782, 0.7809, 0.3181], ["O", "2i", 0.3959, 0.4448, 0.7723], ["O", "2i", 0.4788, 0.1636, 0.2577]], "relaxed_in": "r²SCAN+U (U = 1 eV on V)", "starting_structure": "a calculated one from the Materials Project"}, "values": {"band_gap_eV": 1.38, "gap_type": "indirect", "least_direct_gap_eV": 1.44, "sizes_of_the_largest_moments_within_atomic_spheres_μB": {"V": 1.87}}, "ground_state": {"method": "r²SCAN+U", "program": "dft", "energy_above_hull_meV_per_atom": 0, "band_gap_eV": 0.63, "magnetic_order": "antiferromagnetic"}, "run_times": {"this_property": ["HSE06 single point with band energies (64 atoms, 8 k-points, bands at 5 k-points, spin-polarised): 3.6 min on 32 vCPUs (AMD EPYC)."]}}